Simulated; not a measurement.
{"formula": "Cs2Pd(N3)4", "space_group": "P2_1/c", "property": "point defect", "of": {"defect": "O on N's site", "site": ["N", "4e", 0.2343, 0.5198, 0.0825]}, "method": {"name": "HSE06 supercell at one k-point, with the atoms held where r²SCAN left them after a search in PBEsol, and corrected for its size", "program": "VASP 6.6.1, with our DFT code for the band gap and the permittivities, and pydefect 0.10.1 for the correction"}, "notes": ["Only the nearest neighbours are listed, so longer bonds may be left out.", "In such a compound of Pd, HSE06's gap may be too wide as well as too narrow, and the levels' depths err with it.", "The remaining notes are on the crystal's structure and ground state.", "r²SCAN makes azides too stable beside N₂. So an azide can seem stable though the real one would release energy by giving off N₂.", "The gap in r²SCAN is typically 20 to 30% too narrow, by our tests."], "caution": "Some of these results are doubtful; see the notes after them.", "structure": {"cell": {"a": 7.158, "b": 7.331, "c": 11, "beta": 104.83}, "sites": [["Cs", "4e", 0.2901, 0.161, 0.3184], ["Pd", "2a", 0, 0, 0], ["N", "4e", 0.1336, 0.5731, 0.3649], ["N", "4e", 0.1585, 0.6794, 0.6265], ["N", "4e", 0.1928, 0.6685, 0.0993], ["N", "4e", 0.2343, 0.5198, 0.0825], ["N", "4e", 0.2935, 0.6348, 0.3887], ["N", "4e", 0.4471, 0.6945, 0.4025]], "relaxed_in": "r²SCAN", "starting_structure": "a calculated one from the Open Quantum Materials Database"}, "values": {"host_band_gap_eV": 3.0, "stable_charges": [1, 0, -1], "transition_levels": [{"charges": "+1/0", "above_valence_band_eV": 1.59, "below_conduction_band_eV": 1.41}, {"charges": "0/-1", "above_valence_band_eV": 1.99, "below_conduction_band_eV": 1.01}]}, "ground_state": {"method": "r²SCAN", "program": "our DFT code", "energy_above_hull_meV_per_atom": 285, "magnetic_order": "none"}, "notes_on_the_results": {"notes": ["Charges from +1 to −3 were calculated, in a supercell of 60 atoms whose images lie 10.2 Å apart. There, at one mean-value k-point, away from Γ, VASP relaxed 19 defect structures with PBEsol, and then, with r²SCAN, the best at each charge that the defect held. A relaxation stops, often at its first step in the second functional, once it is predicted to gain under 4 meV more in the first or 8 meV in the second, and that gain is counted. One that runs out of steps may have up to 50 meV left. The size correction (after Kumagai and Oba) uses a static permittivity of 4.9 to 9.6 by axis. Of three sites it is on the one that is lowest at a charge of +1, by 0.47 and 4.34 eV in PBEsol. Its other charges were started only there, and on another site its levels may differ. Of the six sites that N has, only three were calculated.", "VASP then ran HSE06 on three of the defect's structures and on the perfect cell, with the atoms held. Those are the states that were stable in r²SCAN or might become so, and the hybrid hasn't tested any other charge. The valence-band top is the perfect cell's highest level, moved by r²SCAN's step from its k-point to the true top, and the gap of 3.0 eV is HSE06's by our DFT code.", "As the Fermi level rises through the gap, the defect's charge goes from +1 to 0, then −1. (+1/0) lies 1.59 eV above the valence-band top and 1.41 eV below the conduction-band bottom. (0/−1) lies 1.99 eV above the valence-band top and 1.01 eV below the conduction-band bottom.", "Counting from the valence-band top, the study from r²SCAN's energies, in the same gap, has (+1/0) at 1.47 eV; (0/−1) at 1.86 eV.", "At a charge of +1, it has 1 N at 1.19 Å, where N had 1 N at 1.16 Å, and lies 0.5 Å off the site. At a charge of 0, with one unpaired electron and 79% of the atoms' spin on one N, one O and one Pd, it has 1 N at 1.25 Å, where N had 1 N at 1.16 Å, and lies 0.7 Å off the site. At a charge of −1, it has 1 N at 1.32 Å, where N had 1 N at 1.16 Å, and lies 1.1 Å off the site.", "At a charge of +1, HSE06 leaves a force of 1.1 eV/Å, net of any in the perfect cell, on an atom, so that state might gain up to some tenths of an eV by relaxing."], "on_the_method": {"known_error": "Twenty donors' levels were 0.13 eV from measured ones on average, but the eight deeper than 0.1 eV were 0.3 off and the worst 1.2."}}, "run_times": {"this_property": ["Our DFT code, r²SCAN single point (30 atoms, 24 k-points): 10 s on 4 vCPUs (AMD EPYC).", "Our DFT code, HSE06 single point with band energies (30 atoms, 24 k-points, bands at 2 k-points): 3.3 min on 32 vCPUs (Intel Xeon).", "Our DFT code, r²SCAN single point with band energies (30 atoms, 36 k-points, bands at 4 k-points): 7 s on 16 vCPUs (Intel Xeon).", "Our DFT code, r²SCAN DFPT Γ-point phonons, permittivity and Born charges with their ground state (30 atoms, 24 k-points, further k-points of its own for the field's response): 2.8 min on 16 vCPUs (Intel Xeon).", "pydefect, finite-size charge corrections, 20 runs: 2 to 3 s each on 4 vCPUs, summing to 50 s.", "Its runs, timed or not, include those on the perfect crystal, and the semilocal search for the defect's structures."]}}